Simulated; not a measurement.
{"formula": "BiPtTe", "space_group": "Pmn2_1", "property": "band gap", "method": {"name": "HSE06, without phonons or spin–orbit coupling", "program": "dft", "known_error": "In our tests HSE06 closed several narrow gaps, of up to 0.3 eV, and an optical one of 0.75 eV. A zero can also be false where the real crystal has a lower symmetry."}, "notes": ["The calculation keeps the crystal's symmetry, so it could miss a gap that needs orbitals or charges to order, or atoms to pair."], "values": {"band_gap_eV": 0.0, "band_gap_with_spin_orbit_eV": null}, "measured": ["Measured on PtBiTe (pyrite type): band gap 0 eV (a metal, no gap)."], "structure": {"cell": {"a": 4.226, "b": 5.54, "c": 6.677}, "sites": [["Bi", "2a", 0, 0.0267, 0], ["Pt", "2a", 0, 0.2582, 0.3679], ["Te", "2a", 0, 0.4678, 0.7334]], "relaxed_in": "r²SCAN+rVV10", "starting_structure": "a calculated one from the Alexandria database"}, "ground_state": {"method": "r²SCAN+rVV10", "program": "dft", "energy_above_hull_meV_per_atom": 15, "band_gap_eV": 0.0, "band_gap_with_spin_orbit_eV": 0.0, "magnetic_order": "none"}, "notes_on_the_results": {"notes": ["HSE06 with spin–orbit coupling wasn't run, since so plain a metal would have no gap with it either.", "The remaining notes are on the crystal's structure and ground state.", "The crystal lies 15 meV per atom above another structure of this formula, one from the Materials Project in space group P2_13."]}, "run_times": {"this_property": ["HSE06 single point with band energies (6 atoms, 108 k-points, bands at 10 k-points): 50 s on 16 vCPUs (Intel Xeon).", "HSE06 single point (6 atoms, 108 k-points): 26 s on 16 vCPUs (Intel Xeon).", "Together these used 20 vCPU-minutes."]}}